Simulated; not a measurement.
{"formula": "Cu6Ga2Al", "space_group": "C2/m", "property": "Bader charges", "method": {"name": "r²SCAN, with Bader's analysis of the density", "program": "our DFT code", "known_error": "In our tests on over 100 crystals, our DFT code's and VASP's mean charges of an element differed by 0.01 e in the median, and by about 0.3 e at most, in perchlorates, where our DFT code's match a calculation with all the electrons."}, "notes": ["Sites are numbered by element in the order of the structure's list, and are given only where an element's atoms differ by 0.05 e or more.", "A Bader charge is not an oxidation state: in a salt it's usually smaller, and in an alloy it also counts how the atoms share the space.", "Our own script averages the atoms' charges, and gives any maximum of the density on a bond between two like atoms of a non-metal or metalloid to those atoms.", "Electrons between the atoms, as in an electride, count as an atom's unless the density has a maximum there."], "values": {"mean_charges_e": {"Cu": -0.26, "Ga": 0.05, "Al": 1.47}, "charges_of_unlike_sites_e": {"Cu1": -0.2, "Cu2": -0.55, "Cu3": -0.04}, "mean_basin_volumes_Å3": {"Cu": 12.8, "Ga": 13.7, "Al": 8.0}}, "structure": {"cell": {"a": 7.866, "b": 3.799, "c": 7.725, "beta": 103.54}, "sites": [["Cu", "4i", 0.0006, 0, 0.6652], ["Cu", "4i", 0.3317, 0, 0.1089], ["Cu", "4i", 0.3346, 0, 0.4434], ["Ga", "4i", 0.3291, 0, 0.7634], ["Al", "2a", 0, 0, 0]], "relaxed_in": "r²SCAN", "starting_structure": "a calculated one from the Alexandria database"}, "ground_state": {"method": "r²SCAN", "program": "our DFT code", "energy_above_hull_meV_per_atom": 60, "magnetic_order": "none"}, "run_times": {"this_property": ["Our DFT code, r²SCAN single point with Bader charges (9 atoms, 800 k-points): 20 s on 16 vCPUs (AMD EPYC)."]}}